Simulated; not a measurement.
{"formula": "Ba2HfZrS6", "space_group": "Fm-3m", "property": "lattice thermal conductivity", "of": {"temperature_K": 300}, "method": {"name": "harmonic phonons by finite displacements in r²SCAN+rVV10", "program": "Our DFT code for the forces and phonopy 4.13 for the interpolation, with our own scripts for the force constants and sums", "known_error": "In our tests of r²SCAN, 11 of 136 crystals with a measured structure had an imaginary mode, and in 7 crystals whose lowest mode was at 20i to 73i cm⁻¹, VASP's lay within 9 cm⁻¹ of it."}, "notes": ["The values leave out spin–orbit coupling."], "caution": "Some of these results are doubtful; see the notes after them.", "structure": {"cell": {"a": 9.99}, "sites": [["Ba", "8c", 0.25, 0.25, 0.25], ["Hf", "4a", 0, 0, 0], ["Zr", "4b", 0.5, 0.5, 0.5], ["S", "24e", 0.249, 0, 0]], "relaxed_in": "r²SCAN+rVV10", "starting_structure": "a calculated one from the Alexandria database"}, "values": {"conductivity_W_per_m_K": null}, "ground_state": {"method": "r²SCAN+rVV10", "program": "our DFT code", "energy_above_hull_meV_per_atom": 32, "magnetic_order": "none"}, "notes_on_the_results": {"notes": ["No conductivity was calculated, since the Boltzmann equation needs every phonon to be real.", "There are imaginary modes at 2 of the 3 wavevectors that were calculated. The lowest calculated mode is 97i cm⁻¹ at Γ. It has 100% of its kinetic energy on S. S moves furthest. So the crystal would distort at 0 K, unless zero-point motion prevents it. Heat can make such a structure stable, which harmonic phonons can't show.", "The remaining notes are on the crystal's structure and ground state.", "At its size, the gap in r²SCAN+rVV10 is typically 20 to 40% too narrow, by our tests, and can be under half the real one."]}, "run_times": {"this_property": ["Our DFT code, r²SCAN+rVV10 single point (10 atoms, 6×6×6 k-mesh): 17 s on 4 vCPUs (Intel Xeon).", "Our DFT code, r²SCAN+rVV10 single point, 12 runs: from 12 s (10 atoms, 6×6×6 k-mesh) to 29 s (20 atoms, 108 k-points) on 16 vCPUs (AMD EPYC), summing to 4.4 min.", "Our DFT code, r²SCAN DFPT permittivity and Born charges with their ground state (10 atoms, 5×5×5 k-mesh, further k-points of its own for the field's response): 19 s on 16 vCPUs (AMD EPYC).", "phonopy, phonon spectrum and thermal properties from given force constants (10 atoms): 2 s on 4 vCPUs (Intel Xeon).", "phonopy, phonon density of states from given force constants (10 atoms): 2 s on 4 vCPUs (Intel Xeon).", "Together these used 77 vCPU-minutes."]}}